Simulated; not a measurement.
{"formula": "La5Sn", "space_group": "Cmmm", "property": "magnetic moments under pressure", "method": {"name": "r²SCAN, from cells of slightly less and more volume with the shape and atoms relaxed, at 0 K", "program": "dft", "known_error": "In our tests of r²SCAN on three strongly magnetic metals, the net moment's fall with pressure was within 12% of the measured one in two of them, but three times too small in YFe₂, and in 29 crystals whose d ln m/d ln V was 1 or more, another meta-GGA found no magnetic order in half, and typically differed by a factor of two in the rest."}, "notes": ["The values leave out spin–orbit coupling."], "caution": "The crystal's structure or ground state is in some doubt; see the notes after the results.", "values": {"log_moment_slope_with_log_volume": 16.7, "hydrostatic_bulk_modulus_GPa": 32.4}, "structure": {"cell": {"a": 5.014, "b": 16.289, "c": 5.013}, "sites": [["La", "2a", 0, 0, 0], ["La", "4i", 0, 0.3452, 0], ["La", "4j", 0, 0.1606, 0.5], ["Sn", "2c", 0.5, 0, 0.5]], "relaxed_in": "r²SCAN", "starting_structure": "a calculated one from the Alexandria database"}, "ground_state": {"method": "r²SCAN", "program": "dft", "energy_above_hull_meV_per_atom": 44, "magnetic_order": "ferromagnetic", "kind_of_order_is_decided_in_this_method": false}, "notes_on_the_results": {"notes": ["With 2% less and more volume (steps of 0.02 in ln V), and the shape and atoms relaxed, in the same magnetic order, the pressure changes by +0.66 and −0.63 GPa, which is a bulk modulus of 32.4 GPa. Each 1% of volume changes a by 0.34%, b by 0.32% and c by 0.34%.", "The integral of the spin density's size, which is 0.16 μB per atom, changes by −41.72% when squeezed and by +25.26% when stretched, so d ln m/d ln V is 16.75. The net moment changes by −0.214 and +0.186 μB per formula unit.", "The remaining notes are on the crystal's structure and ground state.", "The magnetic order is undecided, since the lowest states are too close to rank with confidence. DFT often gives a metal weak moments that the real one lacks, so this one's may not be real."]}, "run_times": {"this_property": ["r²SCAN relaxation in a fixed cell, 8 runs (6 atoms, 400 k-points, spin-polarised): from 23 s (1 step) to 1.8 min (2 steps) on 16 vCPUs, summing to 7.6 min."]}}